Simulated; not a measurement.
{"formula": "TiSe2", "space_group": "P-3m1", "property": "formation and cohesive energy", "units": {"formation energy": "eV per atom", "cohesive energy": "eV per atom"}, "notes": ["The measured volume is a single paper's, mostly at room temperature, and other papers' can differ from it by 1 or 2%.", "These energies are for 0 K, without zero-point motion, and without spin–orbit coupling unless their method names it.", "The starting structure is a measured one from the Crystallography Open Database, with 3 atoms in the primitive cell.", "A method without structure_from relaxed the crystal itself. Its time sums all of its runs on this crystal, with any search of magnetic orders. A method with structure_from starts from that ground state, whose runs its time leaves out, and so does one with relaxed_again_from, which then relaxes the crystal by its own method. Runs on elements and free atoms, which many crystals share, are mostly left out too. Machines differ, so like runs' times can differ severalfold. K-points are counted before symmetry."], "calculated": {"the local density approximation": [{"method": "LDA", "program": "our DFT code", "notes": ["Its PAW files were made for PBE, and in tests two programs' LDA formation energies typically differed by 0.01 eV per atom, and by 0.02 in oxides."], "values": {"formation energy": -1.152}, "volume_above_measured_percent": -9.2, "vCPU_hours": 0.17, "longest_run": "Our DFT code, LDA relaxation (3 atoms, 4,356 k-points, 5 steps): 28 s on 16 vCPUs (AMD EPYC)"}], "GGAs": [{"method": "AM05", "program": "VASP 6.6.1", "values": {"formation energy": -1.116}, "volume_above_measured_percent": 1.1}, {"method": "BLYP", "program": "our DFT code", "caution": "Some of these results are doubtful; see the notes after them.", "values": {"formation energy": -1.148}, "volume_above_measured_percent": 97.3, "vCPU_hours": 0.38, "longest_run": "Our DFT code, BLYP relaxation, unconverged (3 atoms, 648 k-points, 30 steps): 70 s on 4 vCPUs (AMD EPYC)", "notes_on_the_results": {"notes": ["Its relaxation moved far from the starting structure, so its bonding may differ from the real crystal's.", "Its layers, chains or molecules are all but unbound in this functional, so its volume probably depends on where the relaxation stopped."]}}, {"method": "PBE", "program": "our DFT code", "values": {"formation energy": -1.125}, "volume_above_measured_percent": 11.7, "vCPU_hours": 0.18, "longest_run": "Our DFT code, PBE relaxation (3 atoms, 648 k-points, 12 steps): 25 s on 4 vCPUs (AMD EPYC)"}, {"method": "PBEsol", "program": "our DFT code", "values": {"formation energy": -1.139}, "volume_above_measured_percent": -4.8, "vCPU_hours": 0.14, "longest_run": "Our DFT code, PBEsol relaxation (3 atoms, 3,993 k-points, 6 steps): 22 s on 16 vCPUs (AMD EPYC)"}, {"method": "revPBE", "program": "our DFT code", "caution": "Some of these results are doubtful; see the notes after them.", "values": {"formation energy": -1.091}, "volume_above_measured_percent": 53.8, "vCPU_hours": 0.16, "longest_run": "Our DFT code, revPBE relaxation (3 atoms, 648 k-points, 24 steps): 61 s on 4 vCPUs (AMD EPYC)", "notes_on_the_results": {"notes": ["Its relaxation moved far from the starting structure, so its bonding may differ from the real crystal's.", "Its layers, chains or molecules are all but unbound in this functional, so its volume probably depends on where the relaxation stopped."]}}, {"method": "RPBE", "program": "our DFT code", "caution": "Some of these results are doubtful; see the notes after them.", "values": {"formation energy": -1.078}, "volume_above_measured_percent": 40.8, "vCPU_hours": 0.15, "longest_run": "Our DFT code, RPBE relaxation (3 atoms, 648 k-points, 16 steps): 40 s on 4 vCPUs (AMD EPYC)", "notes_on_the_results": {"notes": ["Its relaxation moved far from the starting structure, so its bonding may differ from the real crystal's.", "Its layers, chains or molecules are all but unbound in this functional, so its volume probably depends on where the relaxation stopped."]}}], "GGAs with dispersion forces": [{"method": "BEEF-vdW", "program": "VASP 6.6.1", "values": {"formation energy": -1.095}, "volume_above_measured_percent": 10.5}, {"method": "optB86b-vdW", "program": "VASP 6.6.1", "values": {"formation energy": -1.152}, "volume_above_measured_percent": -1.6}, {"method": "optB88-vdW", "program": "VASP 6.6.1", "values": {"formation energy": -1.171}, "volume_above_measured_percent": 1.6}, {"method": "PBE+D3", "program": "our DFT code", "values": {"formation energy": -1.119}, "volume_above_measured_percent": -5.8, "vCPU_hours": 0.12, "longest_run": "Our DFT code, PBE+D3 relaxation (3 atoms, 648 k-points, 7 steps): 15 s on 4 vCPUs (AMD EPYC)"}, {"method": "rev-vdW-DF2", "program": "VASP 6.6.1", "values": {"formation energy": -1.148}, "volume_above_measured_percent": -1.6}, {"method": "revPBE+D3", "program": "our DFT code", "values": {"formation energy": -1.119}, "volume_above_measured_percent": -9.6, "vCPU_hours": 0.11, "longest_run": "Our DFT code, revPBE+D3 relaxation (3 atoms, 648 k-points, 10 steps): 20 s on 4 vCPUs (AMD EPYC)"}, {"method": "rVV10", "program": "VASP 6.6.1", "values": {"formation energy": -1.076}, "volume_above_measured_percent": 3.4}, {"method": "vdW-DF-cx", "program": "VASP 6.6.1", "values": {"formation energy": -1.153}, "volume_above_measured_percent": -4.1}, {"method": "vdW-DF2", "program": "VASP 6.6.1", "values": {"formation energy": -1.113}, "volume_above_measured_percent": 14.3}, {"method": "vdW-DF3-opt2", "program": "VASP 6.6.1", "values": {"formation energy": -1.149}, "volume_above_measured_percent": -2.6}], "meta-GGAs": [{"method": "LAK", "program": "VASP 6.6.1", "values": {"formation energy": -1.194}, "volume_above_measured_percent": 10.5, "notes_on_the_results": {"notes": ["Its formation energy is from ω-Ti (space group P6/mmm, ferrimagnetic in LAK, unlike the real metal; LAK puts this form 16 meV per atom lower than hcp Ti) and trigonal Se (space group P3_121)."]}}, {"method": "MS2", "program": "VASP 6.6.1", "values": {"formation energy": -1.193}, "volume_above_measured_percent": 5.8}, {"method": "OFR2", "program": "VASP 6.6.1", "notes": ["In our tests this functional took one or more elements, which it isn't run on, to energies that seem too low by over 0.1 eV per atom. A compound could do the same."], "values": {"formation energy": -1.231}, "volume_above_measured_percent": 0.2}, {"method": "revTPSS", "program": "VASP 6.6.1", "notes": ["In our tests this functional took one or more elements, which it isn't run on, to energies that seem too low by over 0.1 eV per atom. A compound could do the same."], "values": {"formation energy": -1.183}, "volume_above_measured_percent": 0.6}, {"method": "r²SCAN", "program": "our DFT code", "values": {"formation energy": -1.297, "cohesive energy": 4.54}, "volume_above_measured_percent": 6.1, "vCPU_hours": 0.32, "longest_run": "Our DFT code, r²SCAN relaxation (3 atoms, 3,600 k-points, 6 steps): 50 s on 16 vCPUs (AMD EPYC)", "notes_on_the_results": {"notes": ["Its formation energy is from ω-Ti (space group P6/mmm, lower in r²SCAN than its usual form) and trigonal Se (space group P3_121)."]}}, {"method": "r²SCAN", "program": "VASP 6.6.1", "values": {"formation energy": -1.299, "cohesive energy": 4.54}, "volume_above_measured_percent": 6.0, "notes_on_the_results": {"notes": ["Its formation energy is from ω-Ti (space group P6/mmm, lower in r²SCAN than its usual form) and trigonal Se (space group P3_121)."]}}, {"method": "r²SCAN+D3", "program": "our DFT code", "values": {"formation energy": -1.295}, "volume_above_measured_percent": 0.1, "vCPU_hours": 0.18, "longest_run": "Our DFT code, r²SCAN+D3 relaxation (3 atoms, 648 k-points, 9 steps): 27 s on 4 vCPUs (AMD EPYC)"}, {"method": "r²SCAN+D4", "program": "our DFT code", "values": {"formation energy": -1.307}, "volume_above_measured_percent": 2.4, "vCPU_hours": 0.2, "longest_run": "Our DFT code, r²SCAN+D4 relaxation (3 atoms, 3,600 k-points, 6 steps): 72 s on 4 vCPUs (AMD EPYC)"}, {"method": "r²SCAN+rVV10", "program": "our DFT code", "values": {"formation energy": -1.304, "cohesive energy": 4.74}, "volume_above_measured_percent": 1.1, "vCPU_hours": 0.27, "longest_run": "Our DFT code, r²SCAN+rVV10 relaxation (3 atoms, 648 k-points, 7 steps): 36 s on 4 vCPUs (AMD EPYC)", "notes_on_the_results": {"notes": ["Its formation energy is from ω-Ti (space group P6/mmm, lower in r²SCAN+rVV10 than its usual form) and trigonal Se (space group P3_121)."]}}, {"method": "r²SCAN-L", "program": "VASP 6.6.1", "notes": ["In our tests this functional took one or more elements, which it isn't run on, to energies that seem too low by over 0.1 eV per atom. A compound could do the same."], "values": {"formation energy": -1.248}, "volume_above_measured_percent": 5.9}, {"method": "SCAN", "program": "VASP 6.6.1", "values": {"formation energy": -1.255}, "volume_above_measured_percent": 4.4, "notes_on_the_results": {"notes": ["Its formation energy is from ω-Ti (space group P6/mmm, ferrimagnetic in SCAN, unlike the real metal; SCAN puts this form 27 meV per atom lower than hcp Ti) and trigonal Se (space group P3_121)."]}}], "hybrid functionals": [{"method": "HSE06", "program": "our DFT code", "values": {"formation energy": -1.278}, "volume_above_measured_percent": 12.1, "vCPU_hours": 2.6, "longest_run": "Our DFT code, HSE06 relaxation (3 atoms, 375 k-points, 8 steps): 3.1 min on 16 vCPUs (AMD EPYC)", "notes_on_the_results": {"notes": ["Its formation energy is from ω-Ti (space group P6/mmm, ferrimagnetic in the lowest state that our search found in HSE06, unlike the real metal; HSE06 puts this form 38 meV per atom lower than hcp Ti) and trigonal Se (space group P3_121)."]}}, {"method": "HSE06+D3", "program": "our DFT code", "values": {"formation energy": -1.271}, "volume_above_measured_percent": -7.3, "vCPU_hours": 3.2, "longest_run": "Our DFT code, HSE06+D3 single point (3 atoms, 375 k-points, spin-polarised): 3.9 min on 16 vCPUs (AMD EPYC)", "notes_on_the_results": {"notes": ["Its formation energy is from ω-Ti (space group P6/mmm, ferrimagnetic in the lowest state that our search found in HSE06+D3, unlike the real metal; HSE06+D3 puts this form 37 meV per atom lower than hcp Ti) and trigonal Se (space group P3_121)."]}}, {"method": "HSEsol", "program": "our DFT code", "values": {"formation energy": -1.301}, "volume_above_measured_percent": -0.7, "vCPU_hours": 1.5, "longest_run": "Our DFT code, HSEsol relaxation (3 atoms, 375 k-points, 6 steps): 1.7 min on 16 vCPUs (AMD EPYC)", "notes_on_the_results": {"notes": ["Its formation energy is from ω-Ti (space group P6/mmm, ferrimagnetic in the lowest state that our search found in HSEsol, unlike the real metal; HSEsol puts this form 27 meV per atom lower than hcp Ti) and trigonal Se (space group P3_121)."]}}, {"method": "r²SCAN0", "program": "our DFT code", "values": {"formation energy": -1.372}, "volume_above_measured_percent": 6.8, "vCPU_hours": 2.2, "longest_run": "Our DFT code, r²SCAN0 relaxation (3 atoms, 375 k-points, 6 steps): 2.3 min on 16 vCPUs (AMD EPYC)", "notes_on_the_results": {"notes": ["Its formation energy is from ω-Ti (space group P6/mmm, ferrimagnetic in the lowest state that our search found in r²SCAN0, unlike the real metal; r²SCAN0 puts this form 99 meV per atom lower than hcp Ti) and trigonal Se (space group P3_121)."]}}]}}